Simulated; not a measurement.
{"formula": "NaCuTiS3", "space_group": "Pnma", "property": "elastic stiffness", "method": {"name": "r²SCAN, from the stresses under strains of about 1% with the atoms relaxed, at 0 K", "program": "dft", "known_error": "In our tests of r²SCAN on semiconductors and insulators without moments, the bulk modulus was typically 6% from the measured one (167 crystals), and the shear modulus 4%, mostly too high (57). The strained cells have tetrahedra with Blöchl's correction."}, "notes": ["The constants are the independent ones, in Voigt's notation, with x along a and y in the plane of a and b.", "The first three moduli are a polycrystal's, as Hill's means of Reuss's and Voigt's bounds, and they give the sound speeds and the Debye temperature. The hydrostatic bulk modulus is a single crystal's, in the limit of zero pressure. The minimum conductivity is Cahill's estimate of what vibrations alone would carry in the same solid fully disordered, at high temperature, and isn't the crystal's.", "An elastically stable crystal can still have unstable vibrations.", "The remaining notes are on the crystal's structure and ground state.", "r²SCAN puts Cu's and Ag's filled d levels too high, so such a compound's gap is typically 0.6 to 1.1 eV too narrow, and can close."], "caution": "Some of these results are doubtful; see the notes after them.", "values": {"bulk_modulus_GPa": 46.7, "shear_modulus_GPa": 23.4, "young_modulus_GPa": 60.1, "poisson_ratio": 0.29, "elastically_stable": true, "elastic_constants_GPa": {"C11": 55.5, "C12": 19.1, "C13": 18.4, "C22": 135, "C23": 35.2, "C33": 126, "C44": 35.8, "C55": 7.2, "C66": 19.4}, "density_g_per_cm3": 3.47, "hydrostatic_bulk_modulus_GPa": 42.1, "bulk_modulus_bounds_GPa": [42.1, 51.3], "shear_modulus_bounds_GPa": [18.1, 28.7], "universal_anisotropy_index": 3.1, "bulk_over_shear_modulus": 2.0, "young_moduli_along_x_y_z_GPa": [51.2, 121, 113], "linear_compressibilities_along_x_y_z_per_TPa": [15.1, 4.08, 4.61], "longitudinal_sound_speed_km_per_s": 4.74, "transverse_sound_speed_km_per_s": 2.6, "mean_sound_speed_km_per_s": 2.89, "debye_temperature_K": 326, "minimum_lattice_thermal_conductivity_W_per_m_K": 0.79}, "structure": {"cell": {"a": 12.886, "b": 3.572, "c": 9.587}, "sites": [["Na", "4c", 0.234, 0.25, 0.0421], ["Cu", "4c", 0.4885, 0.25, 0.5947], ["Ti", "4c", 0.0116, 0.25, 0.3258], ["S", "4c", 0.0948, 0.25, 0.5653], ["S", "4c", 0.3665, 0.25, 0.761], ["S", "4c", 0.401, 0.25, 0.3728]], "relaxed_in": "r²SCAN", "starting_structure": "a calculated one from the Materials Project"}, "ground_state": {"method": "r²SCAN", "program": "dft", "energy_above_hull_meV_per_atom": 0, "magnetic_order": "none"}, "notes_on_the_results": {"notes": ["The crystal is so anisotropic that its polycrystal's shear modulus, and what follows from that, is only a rough guide."]}, "run_times": {"this_property": ["r²SCAN relaxation in a fixed cell for the elastic constants, 3 runs (24 atoms, 798 k-points): from 5 s (2 steps) to 8 s (8 steps) on one H100 GPU, summing to 19 s.", "r²SCAN relaxation in a fixed cell for the elastic constants, 4 runs (24 atoms, 798 k-points): from 91 s (5 steps) to 2.1 min (8 steps) on 16 vCPUs (AMD EPYC), summing to 7.0 min.", "r²SCAN single point for the elastic constants (24 atoms, 798 k-points): 4 s on one H100 GPU.", "Together these used 1.9 vCPU-hours and 23 s of an H100."]}}